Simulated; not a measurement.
{"formula": "BaRuInGa2", "space_group": "P4/mmm", "property": "optical response and colour of a metal", "method": {"name": "r²SCAN", "program": "dft", "known_error": "In our tests on 21 metals, its reflectance near 633 nm missed the measured one by 4 percentage points in the median, but by 19 to 28 in copper, TiN and AuAl₂, and in an earlier test by 38 in VN."}, "notes": ["The spectrum is that of independent particles, without local fields or spin–orbit coupling. The free electrons' damping isn't calculated, but taken as 0.1 eV. The transitions between bands are smeared by 0.1 eV, and their lifetimes, which would smooth peaks and dips, are left out.", "A reflectance is a flat surface's at normal incidence, and the colour is that of its mirror reflection in daylight. They and ε are means over polarisations. The film is free-standing and has that mean ε, and the sunlight is AM1.5G. The sphere is far smaller than the wavelength, and a value for a range is a mean over photon energy. The dip is the lowest clear local minimum from 390 to 750 nm, and its place is only rough.", "The lowest plasmon is taken as the first energy at which ε₁ rises through zero with an ε₂ under 2, or under 5 if that zero is sharp. The strongest peak of energy loss can lie far higher. Over 8 eV ε₁ often grazes zero, so the plasmon can be many eV wide, and another zero could have counted. Its energy hasn't been tested against measurement."], "structure": {"cell": {"a": 4.861, "c": 5.147}, "sites": [["Ba", "1a", 0, 0, 0], ["Ru", "1d", 0.5, 0.5, 0.5], ["In", "1c", 0.5, 0.5, 0], ["Ga", "2e", 0, 0.5, 0.5]], "relaxed_in": "r²SCAN", "starting_structure": "a calculated one from the Alexandria database"}, "values": {"unscreened_plasma_energy_of_free_electrons_eV": 2.92, "least_unscreened_plasma_energy_over_polarisations_eV": 2.39, "polarisation_of_plasmon_and_onset": "across c", "lowest_plasmon_eV": 12.0, "interband_onset_eV": 0.59, "reflectance_percent": {"450 nm": 46, "550 nm": 46, "633 nm": 45, "650 nm": 44}, "permittivity_at_633_nm": {"ε1": 15, "ε2": 16}, "dip_in_reflectance": {"wavelength_nm": 500, "reflectance_percent": 43}, "interband_ε2": {"0.5 eV": 0.37, "0.75 eV": 3.2, "1 eV": 7.3, "1.25 eV": 10, "1.5 eV": 11, "2 eV": 17, "3 eV": 17, "5 eV": 5.5}, "colour_CIELAB": {"L*": 73, "a*": 2, "b*": 0, "C*": 2}, "sunlight_absorbed_by_an_opaque_piece_percent": 57, "daylight_through_a_10_nm_film_percent": 26, "width_of_hyperbolic_range_eV": 0.04, "absorption_of_a_small_sphere_in_water_um2_per_um3": {"400 to 700 nm": 10, "700 to 1350 nm": 3.7}, "mean_interband_ε2_from_800_to_2500_nm": 6.9}, "ground_state": {"method": "r²SCAN", "program": "dft", "energy_above_hull_meV_per_atom": 65, "magnetic_order": "none"}, "notes_on_the_results": {"notes": ["The free electrons' plasma energy is 2.92 eV (3.2 across c and 2.4 along c). The plasmon is given for light polarised across c, where the crystal conducts best. That polarisation's ε₁ first rises through zero at 0.68 eV, but with an ε₂ of 5.1 that is too damped to count as a plasmon. The lowest zero that is sharp, or has little loss, is the plasmon at 12.00 eV. By axis, the lowest plasmons are: none under 8 eV (a zero at 0.68 eV is too damped) across c and 0.52 eV along c.", "Up to 8 eV, the mean ε₂ of the transitions between bands has local peaks of 19 at 2.1 eV, 18 at 2.9 eV and 20 at 3.8 eV. For light polarised across c, the ε₂ of the transitions between bands first reaches 1 at 0.59 eV. A clear window, in which it stays under 1 just above the plasmon, is looked for only where the plasmon lies under 5 eV.", "Between 0.5 and 5 eV, a small sphere of it in water absorbs with its most prominent peak at 0.64 eV, where its cross-section for each volume is 9.2 μm² per μm³ and ε is −2.9 + 5.2i for the polarisation that absorbs most. By 5 eV that cross-section has risen further, to 98. The sphere's plasmon needs ε₁ near −3.5 and a small ε₂.", "From 0.52 eV to 0.67 eV, ε₁ is negative for one polarisation and positive for another, and that is the widest of several such stretches. But to count as hyperbolic it has to be larger in size than ε₂ in both, and no such range is 0.05 eV wide. Within that stretch it comes nearest at 0.58 eV, where ε is −8.6 + 5.9i across c and 5.1 + 3.6i along c."]}, "run_times": {"this_property": ["r²SCAN single point with independent-particle optics (5 atoms, 490 k-points, 245-point k-mesh for the optics, 78 bands, k·p interpolation between the k-points): 35 s on 4 vCPUs (AMD EPYC)."]}}